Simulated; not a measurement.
{"formula": "Sc6P2S", "space_group": "P2_1/c", "property": "optical response and colour of a metal", "method": {"name": "r²SCAN", "program": "dft", "known_error": "In our tests on 21 metals, its reflectance near 633 nm missed the measured one by 4 percentage points in the median, but by 19 to 28 in copper, TiN and AuAl₂, and in an earlier test by 38 in VN."}, "notes": ["The spectrum is that of independent particles, without local fields or spin–orbit coupling. The free electrons' damping isn't calculated, but taken as 0.1 eV. The transitions between bands are smeared by 0.1 eV, and their lifetimes, which would smooth peaks and dips, are left out.", "A reflectance is a flat surface's at normal incidence, and the colour is that of its mirror reflection in daylight. They and ε are means over polarisations. The film is free-standing and has that mean ε, and the sunlight is AM1.5G. The sphere is far smaller than the wavelength, and a value for a range is a mean over photon energy. The dip is the lowest clear local minimum from 390 to 750 nm, and its place is only rough.", "The lowest plasmon is taken as the first energy at which ε₁ rises through zero with an ε₂ under 2, or under 5 if that zero is sharp. The strongest peak of energy loss can lie far higher. Over 8 eV ε₁ often grazes zero, so the plasmon can be many eV wide, and another zero could have counted. Its energy hasn't been tested against measurement."], "structure": {"cell": {"a": 6.021, "b": 6.821, "c": 10.447, "beta": 123.1}, "sites": [["Sc", "4e", 0.0931, 0.0398, 0.2612], ["Sc", "4e", 0.2149, 0.6662, 0.0606], ["Sc", "4e", 0.4068, 0.1879, 0.0596], ["P", "4e", 0.3227, 0.1262, 0.7641], ["S", "2a", 0, 0, 0]], "relaxed_in": "r²SCAN", "starting_structure": "a calculated one from the Alexandria database"}, "values": {"unscreened_plasma_energy_of_free_electrons_eV": 1.69, "least_unscreened_plasma_energy_over_polarisations_eV": 1.59, "polarisation_of_plasmon_and_onset": "in the direction in which the crystal conducts best", "lowest_plasmon_eV": 16.74, "interband_onset_eV": null, "reflectance_percent": {"450 nm": 33, "550 nm": 37, "633 nm": 39, "650 nm": 39}, "permittivity_at_633_nm": {"ε1": 2.5, "ε2": 10}, "dip_in_reflectance": {"wavelength_nm": 460, "reflectance_percent": 33}, "interband_ε2": {"0.5 eV": 42, "0.75 eV": 28, "1 eV": 23, "1.25 eV": 17, "1.5 eV": 15, "2 eV": 10, "3 eV": 9.3, "5 eV": 7.7}, "colour_CIELAB": {"L*": 67, "a*": 1, "b*": 4, "C*": 5}, "sunlight_absorbed_by_an_opaque_piece_percent": 55, "daylight_through_a_10_nm_film_percent": 43, "width_of_hyperbolic_range_eV": 0.0, "absorption_of_a_small_sphere_in_water_um2_per_um3": {"400 to 700 nm": 18, "700 to 1350 nm": 8.6}, "mean_interband_ε2_from_800_to_2500_nm": 23}, "ground_state": {"method": "r²SCAN", "program": "dft", "energy_above_hull_meV_per_atom": 44, "magnetic_order": "none"}, "notes_on_the_results": {"notes": ["The free electrons' plasma energy is 1.69 eV (1.8 at 21° from a, 1.7 at 54° from c and 1.6 along b). The plasmon is given for light polarised in the direction in which the crystal conducts best. That polarisation's ε₁ first rises through zero at 1.04 eV, but with an ε₂ of 22 that is too damped to count as a plasmon. The lowest zero that is sharp, or has little loss, is the plasmon at 16.74 eV.", "Up to 8 eV, the mean ε₂ of the transitions between bands has a local peak of 9.9 at 3.8 eV. For light polarised in the direction in which the crystal conducts best, the ε₂ of the transitions between bands is already over 1 at 0.3 eV, the lowest energy that is looked at, so no onset is given. A clear window, in which it stays under 1 just above the plasmon, is looked for only where the plasmon lies under 5 eV.", "At 633 nm, depending on the polarisation, the reflectance runs from 37 to 40%, a contrast of 3 points.", "The absorption of a small sphere of it in water has no strong, clear peak between 0.5 and 5 eV, but rises to 60 μm² per μm³ by 5 eV. The sphere's plasmon needs ε₁ near −3.5 and a small ε₂.", "From 0.60 eV to 1.81 eV, ε₁ is negative for one polarisation and positive for another, and that is the widest of several such stretches. But to count as hyperbolic it has to be larger in size than ε₂ in both, and no such range is 0.05 eV wide. Within that stretch it comes nearest at 1.70 eV, where ε is −2.3 + 13i at 21° from a and 2.0 + 10i at 54° from c."]}, "run_times": {"this_property": ["r²SCAN single point with independent-particle optics (18 atoms, 168 k-points, 84-point k-mesh for the optics, 247 bands, k·p interpolation between the k-points): 71 s on 16 vCPUs (AMD EPYC)."]}}